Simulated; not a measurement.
{"property": "core-level binding energies and their shifts (XPS)", "surface": "bare diamond(100), with symmetric dimers (2×1)", "species": "SiMe3(NMe2) ((dimethylamino)trimethylsilane), after a reaction on the surface. It is split into C4H12NSi (bonded to the surface's C) and CH3 (bonded to the surface's C). Within the adsorbate 1 Si–C bond opened.", "structure_from": "r²SCAN+rVV10 in our DFT code relaxed it, after a search with a learned potential. That search was for the whole adsorbate and met this product on the way, so other products may lie lower, and the barrier to it wasn't calculated. In that functional it lies at -3.63 eV from the clean slab and the free adsorbate.", "series": ["Core levels of the products of the adsorption of SiMe3(NMe2) on the bare (100) faces of group IV, changing the crystal"], "slab": "The slab was cut from the bulk crystal, with 8 atomic layers and a back of H-ended dimers. The lowest 3 layers and their H are held. Here its cell has 133 C, 31 H, Si and N in all, on 1.01 nm², which makes 0.99 of the added species per nm².", "definition": "A binding energy is the energy that takes one electron out of that atom's core shell, with the other electrons relaxed and the nuclei held, as in the main line of an X-ray photoelectron spectrum (XPS). It counts from the clean face's vacuum level, with the substrate's own lines held where they are on the clean face, as spectra are aligned in practice. A measured spectrum counts from the sample's Fermi level, and so lies several eV lower, so it's the distances between the lines here, the substrate's included, that compare with one. A shift is this line less the other, so that a positive one is a higher binding energy. Its initial-state part is the change in the depth of the shell's Kohn–Sham level without a hole, and its final-state part is the rest, which is negative where the hole is better screened. Satellites, multiplets and vibrations are left out.", "method": "Plane-wave PAW DFT in VASP 6.6.1, in r²SCAN, HSE06 and PBEsol, all on that one structure, with a cutoff of 450 eV, real-space projectors, Gaussian smearing of 0.05 eV, a shifted 2×2 mesh, and the Coulomb kernel cut off across the vacuum. The PAW files are C, H, Si_GW and N_GW. Each energy is the difference of two self-consistent total energies, with and without the hole (ΔSCF). The hole is spherical and has no spin, and the rest of the core is frozen. The runs have no spin. The electron leaves the slab. Our own classical correction turns the thin slab, with a hole in every cell, into a thick solid with one hole. It treats the hole as a charge in a layered dielectric (after Komsa and Pasquarello, Phys. Rev. Lett. 110, 095505, 2013), whose permittivity is the slab's own answer to a field in r²SCAN. With a hole the bands' fillings are held, with few or no empty bands, so VASP's warnings of too few bands and of their order are expected. The energy is minimised until a step gains under 3 meV, or for at most 16 steps (twice, if those still gain over 30), in PBEsol from the ground state's orbitals, and then in each other functional from the last one's. That aims at the state which grows out of the ground state, though where the hole pulls an empty level down, electrons can drift into it. HSE06 took one point of that mesh, plus r²SCAN's change from there to the whole mesh. Charges are Bader's, from critic2, and count the hole's own. They're only a rough guide to a shift, since a hole makes its atom's basin swell, and the border between two atoms of one element moves easily. So a species' gain of Bader electrons overstates what the hole draws from the slab, most of all where its atom is bonded to the surface. A bond here is a distance within about 0.4 Å of the sum of two covalent radii. For H that is 0.3 Å, so a line's fragment may be named without an H that bridges to the surface.", "scale": "The calculation gives only differences, so each functional is made to match one measured line of each element, which no shift depends on: Si 2p3/2 at 107.1 eV in SiH4 gas (our estimate from the 107.3 eV that Ozaki et al., 2016 give for Si 2p, which we take for the doublet's centre); C 1s at 290.84 eV in CH4 gas (as given by Wang and Chong, 2025); N 1s at 405.52 eV in NH3 gas (as given by Jana and Herbert, 2023).", "known_errors": "Our lab check was on bare and ended faces of Si, Ge, diamond and SiC, small organic molecules on Si and Ge, and bare III–V faces. r²SCAN missed 31 measured shifts between two lines of one element in one sample by 0.12 eV on average, or 25% of their mean size (HSE06 by 0.12 eV and PBEsol by 0.14 eV), and by 0.6 at most, and had the right sign in 24 of the 25 of 0.2 eV or more. It missed 6 distances between lines of unlike elements by 0.17 eV on average, or 0.06% (HSE06 by 0.16 eV and PBEsol by 0.24 eV), and by 0.3 at most. In a change of those from one species or surface to another it missed by 0.23 eV, or 25% of the changes' mean size. That met our own marks. It had no case like this one, with such a species on this sort of substrate, so these values' errors may be larger. On the molecules by which we chose the PAW files, r²SCAN's shifts differed on average from those of all-electron PySCF, whose whole core relaxes, by 0.18 eV for Si (7%; 6 molecules; 0.11 eV in the final-state part alone), 0.05 eV for C (1%; 10 molecules; 0.03 eV in the final-state part alone) and 0.04 eV for N (1%; 8 molecules; 0.02 eV in the final-state part alone). In tests on a few insulators and semiconductors, a line moved by 0.03 eV on average and 0.16 at most with the holes twice as far apart, at the same coverage (21 holes, in PBEsol); by 0.03 eV on average and 0.10 at most with a thicker slab (9 holes, in PBEsol); by 0.01 eV on average and 0.08 at most with a finer k-mesh (15 holes, in PBEsol); by 0.03 eV on average and 0.13 at most with a cutoff of 600 eV and exact projectors (9 holes, in r²SCAN). No shift of a surface species from a free molecule was checked against measurements, and such a one also has the error of the face's vacuum level. The lines are for this coverage, and include the field of the species in the other cells. In three PBEsol tests outside metals, a quarter of the coverage moved a line by 0.14 to 0.37 eV, or 14 to 27% of the species' change to the vacuum level. A line also depends on its structure: bonds 0.02 Å shorter moved one molecule's Hf 4f by 0.22 eV.", "substrate": {"about": "Its own lines are of a hole on one atom near the clean slab's middle, which is only 3 Å under its outermost atoms, moved by their initial-state shifts to the mean of that element's atoms there.", "binding_energy_eV": {"C 1s": {"r²SCAN": 290.95, "HSE06": 291.0, "PBEsol": 291.06}}, "standard_deviation_of_those_atoms'_levels_in_r²SCAN_eV": {"C": 0.3}, "electronic_permittivity_in_the_slab's_middle_in_r²SCAN": 6.2, "change_of_the_vacuum_level_from_the_clean_face's_in_r²SCAN_eV": -1.3}, "lines": [{"line": "Si 2p3/2", "atom": "Si1", "which_is": "Si in C4H12NSi, bonded to N and 2 C, and to C of the surface", "atoms_like_it_with_itself": 1, "bond_lengths_ang": {"N": [1.79], "C": [1.87, 1.88], "surface C": [1.95]}, "height_over_the_clean_face's_outermost_heavy_atom_ang": 2.0, "binding_energy_eV": {"r²SCAN": 106.39, "HSE06": 106.36, "PBEsol": 106.36}, "shifts": [{"from": "free SiMe3(NMe2)'s Si bonded to N and 3 C", "eV": {"r²SCAN": 0.53, "HSE06": 0.48, "PBEsol": 0.51}, "initial-state_part_in_r²SCAN_eV": 2.07, "final-state_part_in_r²SCAN_eV": -1.54}], "in_r²SCAN": {"bader_charge_without_and_with_the_hole_e": [2.81, 1.9], "species'_gain_of_bader_electrons_with_the_hole": 0.72, "correction_for_the_hole's_images_already_included_eV": 2.95}}, {"line": "C 1s", "atom": "C2", "which_is": "C in CH3, bonded to 3 H, and to C of the surface", "atoms_like_it_with_itself": 1, "bond_lengths_ang": {"H": [1.09, 1.09, 1.09], "surface C": [1.52]}, "height_over_the_clean_face's_outermost_heavy_atom_ang": 1.5, "binding_energy_eV": {"r²SCAN": 289.84, "HSE06": 289.83, "PBEsol": 289.82}, "shifts": [{"from": "the substrate's own line", "eV": {"r²SCAN": -1.11, "HSE06": -1.17, "PBEsol": -1.24}, "initial-state_part_in_r²SCAN_eV": -1.83, "final-state_part_in_r²SCAN_eV": 0.72}, {"from": "free SiMe3(NMe2)'s C bonded to 3 H and Si", "eV": {"r²SCAN": 0.17, "HSE06": 0.14, "PBEsol": 0.09}, "initial-state_part_in_r²SCAN_eV": 1.7, "final-state_part_in_r²SCAN_eV": -1.53}], "in_r²SCAN": {"bader_charge_without_and_with_the_hole_e": [-0.01, -1.15], "species'_gain_of_bader_electrons_with_the_hole": 0.62, "correction_for_the_hole's_images_already_included_eV": 2.83}}, {"line": "N 1s", "atom": "N3", "which_is": "N in C4H12NSi, bonded to 2 C and Si", "atoms_like_it_with_itself": 1, "bond_lengths_ang": {"C": [1.46, 1.46], "Si": [1.79]}, "height_over_the_clean_face's_outermost_heavy_atom_ang": 2.1, "binding_energy_eV": {"r²SCAN": 404.09, "HSE06": 404.04, "PBEsol": 404.25}, "shifts": [{"from": "free SiMe3(NMe2)'s N bonded to 2 C and Si", "eV": {"r²SCAN": 0.36, "HSE06": 0.27, "PBEsol": 0.36}, "initial-state_part_in_r²SCAN_eV": 2.35, "final-state_part_in_r²SCAN_eV": -1.99}], "in_r²SCAN": {"bader_charge_without_and_with_the_hole_e": [-1.43, -1.31], "species'_gain_of_bader_electrons_with_the_hole": 0.3, "correction_for_the_hole's_images_already_included_eV": 2.95}}, {"line": "C 1s", "atom": "C4", "which_is": "C in C4H12NSi, bonded to 3 H and N", "atoms_like_it_with_itself": 2, "bond_lengths_ang": {"H": [1.09, 1.1, 1.1], "N": [1.46]}, "height_over_the_clean_face's_outermost_heavy_atom_ang": 2.8, "binding_energy_eV": {"r²SCAN": 291.01, "HSE06": 290.96, "PBEsol": 290.97}, "shifts": [{"from": "the substrate's own line", "eV": {"r²SCAN": 0.06, "HSE06": -0.04, "PBEsol": -0.09}, "initial-state_part_in_r²SCAN_eV": -0.94, "final-state_part_in_r²SCAN_eV": 1.0}, {"from": "free SiMe3(NMe2)'s C bonded to 3 H and N", "eV": {"r²SCAN": -0.15, "HSE06": -0.21, "PBEsol": -0.17}, "initial-state_part_in_r²SCAN_eV": 1.33, "final-state_part_in_r²SCAN_eV": -1.48}], "in_r²SCAN": {"bader_charge_without_and_with_the_hole_e": [0.32, -0.79], "species'_gain_of_bader_electrons_with_the_hole": 0.23, "range_of_the_like_atoms'_initial-state_shifts_from_this_one_eV": [0.0, 0.08], "correction_for_the_hole's_images_already_included_eV": 3.05}}, {"line": "C 1s", "atom": "C5", "which_is": "C in C4H12NSi, bonded to 3 H and Si", "atoms_like_it_with_itself": 2, "bond_lengths_ang": {"H": [1.09, 1.09, 1.09], "Si": [1.88]}, "height_over_the_clean_face's_outermost_heavy_atom_ang": 3.2, "binding_energy_eV": {"r²SCAN": 289.81, "HSE06": 289.77, "PBEsol": 289.84}, "shifts": [{"from": "the substrate's own line", "eV": {"r²SCAN": -1.15, "HSE06": -1.23, "PBEsol": -1.22}, "initial-state_part_in_r²SCAN_eV": -2.06, "final-state_part_in_r²SCAN_eV": 0.91}, {"from": "free SiMe3(NMe2)'s C bonded to 3 H and Si", "eV": {"r²SCAN": 0.13, "HSE06": 0.07, "PBEsol": 0.1}, "initial-state_part_in_r²SCAN_eV": 1.47, "final-state_part_in_r²SCAN_eV": -1.34}], "in_r²SCAN": {"bader_charge_without_and_with_the_hole_e": [-0.72, -1.41], "species'_gain_of_bader_electrons_with_the_hole": 0.25, "range_of_the_like_atoms'_initial-state_shifts_from_this_one_eV": [0.0, 0.06], "correction_for_the_hole's_images_already_included_eV": 3.15}}, {"line": "C 1s", "atom": "C6", "which_is": "surface C bonded to 3 C, and to Si of the species", "atoms_like_it_with_itself": 1, "bond_lengths_ang": {"C": [1.55, 1.55, 1.67], "species Si": [1.95]}, "height_over_the_clean_face's_outermost_heavy_atom_ang": 0.2, "binding_energy_eV": {"r²SCAN": 290.17, "HSE06": 290.27, "PBEsol": 290.32}, "shifts": [{"from": "the substrate's own line", "eV": {"r²SCAN": -0.79, "HSE06": -0.73, "PBEsol": -0.75}, "initial-state_part_in_r²SCAN_eV": -0.52, "final-state_part_in_r²SCAN_eV": -0.27}], "in_r²SCAN": {"bader_charge_without_and_with_the_hole_e": [-0.63, -1.17], "correction_for_the_hole's_images_already_included_eV": 2.69}}, {"line": "C 1s", "atom": "C7", "which_is": "surface C bonded to 3 C, and to C of the species", "atoms_like_it_with_itself": 1, "bond_lengths_ang": {"C": [1.54, 1.54, 1.67], "species C": [1.52]}, "height_over_the_clean_face's_outermost_heavy_atom_ang": 0.2, "binding_energy_eV": {"r²SCAN": 290.7, "HSE06": 290.78, "PBEsol": 290.82}, "shifts": [{"from": "the substrate's own line", "eV": {"r²SCAN": -0.25, "HSE06": -0.22, "PBEsol": -0.25}, "initial-state_part_in_r²SCAN_eV": -0.2, "final-state_part_in_r²SCAN_eV": -0.05}], "in_r²SCAN": {"bader_charge_without_and_with_the_hole_e": [0.05, -0.89], "correction_for_the_hole's_images_already_included_eV": 2.65}}], "agreement_of_the_functionals": {"shifts_whose_sign_they_agree_on": 7, "shifts_whose_sign_they_disagree_on": 0, "other_shifts_within_0.1_eV_of_zero_in_one_or_more": 3, "their_mean_span": "0.08 eV, or 17% of the shifts' mean size"}, "clean_face's_top_atoms'_binding_energies_in_r²SCAN_eV": ["C bonded to 3 C, 0.0 Å deep: 289.79", "C bonded to 4 C, 0.7 Å deep: 290.90", "C bonded to 4 C, 1.7 Å deep: 290.50", "C bonded to 4 C, 1.5 Å deep: 291.21"], "structure": {"about": "In Å, with z along the outward normal. The atoms with lines are numbered, and the rest of the species and the slab's nearest atoms follow.", "cell_ang": [[10.062, 0.0, 0.0], [0.0, 10.062, 0.0], [0.0, 0.0, 22.0]], "atoms": ["Si1 0.00 0.00 0.00", "C2 0.15 -3.10 -0.55", "N3 0.24 1.77 0.08", "C4 -0.78 2.58 0.74", "C5 1.26 -0.71 1.19", "C6 0.13 -0.70 -1.82", "C7 0.13 -2.36 -1.87", "C -1.69 -0.28 0.77", "H -2.50 0.23 0.26", "H -1.96 -1.34 0.80", "H -1.63 0.09 1.79", "H -0.66 -2.77 0.11", "H 1.10 -2.97 -0.05", "H 0.01 -4.17 -0.71", "H 2.26 -0.85 0.76", "H 0.93 -1.67 1.58", "H 1.35 -0.03 2.04", "C 1.54 2.21 0.58", "H -1.78 2.31 0.41", "H -0.62 3.63 0.47", "H -0.72 2.49 1.83", "H 2.36 1.65 0.12", "H 1.61 2.09 1.67", "H 1.67 3.27 0.34", "C -1.10 -2.69 -2.73", "C 1.37 -2.69 -2.73", "C -1.10 -0.36 -2.70", "C 1.37 -0.35 -2.68", "C 0.14 4.20 -1.98", "C 0.14 2.80 -2.04", "C -1.09 -1.51 -3.75", "C 1.36 -1.50 -3.74", "C 2.65 2.82 -2.07", "C 2.64 -2.22 -2.06", "C -2.38 -0.85 -2.06", "C -2.38 -2.23 -2.06", "C 2.65 -0.84 -2.04", "C -2.38 2.81 -2.05", "C -1.11 4.66 -2.71", "C -1.12 6.00 -3.52", "C 1.39 6.01 -3.52", "C -1.12 0.97 -3.52", "C 1.39 0.98 -3.52", "C 1.39 4.67 -2.71", "C 2.65 4.20 -2.05", "C 0.14 -1.50 -4.61", "C 0.14 6.01 -4.46", "C 1.39 2.34 -2.74"]}, "run_times": ["the ground state of a slab in VASP, in PBEsol and then r²SCAN, with its answer to a field (166 atoms): 772 s on 16 vCPUs (AMD EPYC).", "the ground state of a slab in VASP, in PBEsol and then r²SCAN and then HSE06 (166 atoms): 1,829 s on 16 vCPUs (Intel Xeon).", "a core hole of a slab in VASP, in PBEsol and then r²SCAN, 7 runs (166 atoms): 260 to 413 s each on 16 vCPUs (AMD EPYC, Intel Xeon).", "a core hole of a slab in VASP, in PBEsol and then r²SCAN and then HSE06, 7 runs (166 atoms): 724 to 1,350 s each on 16 vCPUs (AMD EPYC, Intel Xeon)."]}